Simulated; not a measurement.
{"series": "The resistivity of antisites in conductors for wiring", "what_changes": "the conductor, and the site in a compound", "about": "These values are gathered from the members' own records, and the series may have further members that aren't given here. A pair of members is compared in the methods that have both. The methods disagree on it if two put it in opposite orders, each by more than any stated margin, and it's otherwise too close to tell if one is within that margin. Signs are counted likewise. A percentage is null where the mean size is within the margin. Agreement between methods doesn't show that they're right.", "quantities": [{"quantity": "the added resistivity in the dilute limit, in µΩ·cm per at.%, as a mean over directions", "methods_and_checks": ["The cold residual resistivity of a lone relaxed defect, by plane-wave PAW DFT, with no spin–orbit coupling. This method passed its lab check on elemental metals. The main method differed from the measured residual resistivities of 67 solutes and vacancies, in 12 elemental metals, by 30% on average, where our limit for passing is 35%. The 6 vacancies were off by a factor of 1.6 on average (5 too high), and the 12 solutes in cobalt by a factor of 1.6 on average (11 too low). The worst was a magnetic solute, too low by a factor of 4.9 in r²SCAN, but within a quarter in three other functionals. The main method differed from 6 less certain values, among them Ru's only two, by a factor of 2.3 on average. We found no measurement for Rh, Ir or a compound."], "members": [{"member": "Al3Sc: Al on the Sc site", "r²SCAN": 12.6, "PBEsol": 12.1, "RPBE": 11.2, "LAK": 12.6}, {"member": "Al3Sc: Sc on the Al site", "r²SCAN": 14.7, "PBEsol": 16.2, "RPBE": 15.5, "LAK": 13.9}, {"member": "CoSi2: Co on the Si site", "r²SCAN": 21.0, "PBEsol": 24.4, "RPBE": 22.8}, {"member": "CoSi2: Si on the Co site", "r²SCAN": 7.26, "PBEsol": 7.26, "RPBE": 7.46, "LAK": 7.45}, {"member": "CuAl2: Al on the Cu site", "r²SCAN": 1.45, "PBEsol": 1.25, "RPBE": 1.13, "LAK": 1.49}, {"member": "CuAl2: Cu on the Al site", "r²SCAN": 2.6, "PBEsol": 2.32, "RPBE": 2.19, "LAK": 2.71}, {"member": "NiAl: Al on the Ni site", "r²SCAN": 2.86, "PBEsol": 2.73, "RPBE": 2.69, "LAK": 2.98}, {"member": "NiAl: Ni on the Al site", "r²SCAN": 3.65, "PBEsol": 3.58, "RPBE": 3.66, "LAK": 3.79}, {"member": "NiSi: Ni on the Si site", "r²SCAN": 10.5, "PBEsol": 9.96, "RPBE": 10.2, "LAK": 11.0}, {"member": "NiSi: Si on the Ni site", "r²SCAN": 22.4, "PBEsol": 21.8, "RPBE": 21.8, "LAK": 23.0}, {"member": "RuAl: Al on the Ru site", "r²SCAN": 7.15, "PBEsol": 7.18, "RPBE": 7.25, "LAK": 7.13}, {"member": "RuAl: Ru on the Al site", "r²SCAN": 6.11, "PBEsol": 6.25, "RPBE": 6.23}, {"member": "TiSi2: Si on the Ti site", "r²SCAN": 22.5, "PBEsol": 23.1, "RPBE": 23.0, "LAK": 21.7}, {"member": "TiSi2: Ti on the Si site", "r²SCAN": 26.7, "PBEsol": 27.8, "RPBE": 27.2, "LAK": 25.6}, {"member": "Al3Ti: Al on the Ti site", "r²SCAN": 28.5, "PBEsol": 28.7, "RPBE": 28.6, "LAK": 28.1}, {"member": "Al3Ti: Ti on the Al site 2b", "r²SCAN": 7.25, "PBEsol": 7.63, "RPBE": 7.43, "LAK": 6.96}, {"member": "Al3Ti: Ti on the Al site 4d", "r²SCAN": 27.3, "PBEsol": 29.7, "RPBE": 28.6, "LAK": 25.7}, {"member": "Al3Zr: Al on the Zr site", "r²SCAN": 41.1, "PBEsol": 36.4, "RPBE": 35.6, "LAK": 40.9}, {"member": "Al3Zr: Zr on the Al site 4c", "r²SCAN": 49.4, "PBEsol": 52.2, "RPBE": 50.8, "LAK": 46.5}, {"member": "Al3Zr: Zr on the Al site 4d", "r²SCAN": 41.6, "PBEsol": 45.1, "RPBE": 43.5, "LAK": 39.3}, {"member": "Al3Zr: Zr on the Al site 4e", "r²SCAN": 27.7, "PBEsol": 28.6, "RPBE": 28.3, "LAK": 26.7}, {"member": "Co2Si: Co on the Si site"}, {"member": "Co2Si: Si on the Co site 4c (number 1)"}, {"member": "Co2Si: Si on the Co site 4c (number 2)"}, {"member": "CoAl: Al on the Co site"}, {"member": "CoAl: Co on the Al site"}, {"member": "CuAl: Al on the Cu site 2a", "r²SCAN": 3.0, "PBEsol": 2.91, "RPBE": 2.87, "LAK": 3.03}, {"member": "CuAl: Al on the Cu site 4i (number 1)", "r²SCAN": 2.73, "PBEsol": 2.59, "RPBE": 2.65, "LAK": 2.72}, {"member": "CuAl: Al on the Cu site 4i (number 2)", "r²SCAN": 2.92, "PBEsol": 2.78, "RPBE": 2.73, "LAK": 2.86}, {"member": "CuAl: Cu on the Al site 2d", "r²SCAN": 2.88, "PBEsol": 2.68, "RPBE": 2.62, "LAK": 2.82}, {"member": "CuAl: Cu on the Al site 4i (number 1)", "r²SCAN": 3.14, "PBEsol": 2.88, "RPBE": 2.89, "LAK": 3.13}, {"member": "CuAl: Cu on the Al site 4i (number 2)", "r²SCAN": 3.27, "PBEsol": 2.99, "RPBE": 2.91, "LAK": 3.26}, {"member": "IrAl: Al on the Ir site", "note": "Spin–orbit coupling, which these values lack, raises the small cell's by 46%.", "r²SCAN": 9.96, "PBEsol": 9.81, "RPBE": 9.91, "LAK": 9.72}, {"member": "IrAl: Ir on the Al site", "note": "The small cell's value is 45% higher, so the large one's may not have converged. Spin–orbit coupling, which these values lack, raises the small cell's by 40%. In r²SCAN, PBEsol, RPBE and LAK the program warns that the defect's disturbance fills the supercell.", "r²SCAN": 35.1, "PBEsol": 32.9, "RPBE": 32.1, "LAK": 41.4}, {"member": "Mo3Al: Al on the Mo site", "r²SCAN": 33.4, "PBEsol": 34.4, "RPBE": 34.0, "LAK": 32.2}, {"member": "Mo3Al: Mo on the Al site", "r²SCAN": 40.9, "PBEsol": 41.9, "RPBE": 41.2, "LAK": 38.5}, {"member": "Mo3Si: Mo on the Si site", "r²SCAN": 23.5, "PBEsol": 24.8, "RPBE": 24.3, "LAK": 21.8}, {"member": "Mo3Si: Si on the Mo site", "r²SCAN": 14.2, "PBEsol": 14.5, "RPBE": 14.5, "LAK": 14.2}, {"member": "NbSi2: Nb on the Si site", "r²SCAN": 56.9, "PBEsol": 58.3, "RPBE": 57.7, "LAK": 55.3}, {"member": "NbSi2: Si bound to a vacancy on the Nb site", "r²SCAN": 58.8, "PBEsol": 56.8, "RPBE": 58.6, "LAK": 59.8}, {"member": "Ni2Al3: Al on the Ni site", "r²SCAN": 7.17, "PBEsol": 6.49, "RPBE": 6.55, "LAK": 6.54}, {"member": "Ni2Al3: Ni on the Al site 1a", "r²SCAN": 20.3, "PBEsol": 17.3, "RPBE": 17.5, "LAK": 22.2}, {"member": "Ni2Al3: Ni on the Al site 2d", "r²SCAN": 22.5, "PBEsol": 19.0, "RPBE": 19.2, "LAK": 25.3}, {"member": "Ni2Si: Ni on the Si site", "r²SCAN": 18.8, "PBEsol": 18.5, "RPBE": 18.8, "LAK": 19.3}, {"member": "Ni2Si: Si on the Ni site 4c (number 1)", "r²SCAN": 22.2, "PBEsol": 22.3, "RPBE": 22.4, "LAK": 23.0}, {"member": "Ni2Si: Si on the Ni site 4c (number 2)", "r²SCAN": 20.5, "PBEsol": 20.6, "RPBE": 20.7, "LAK": 21.3}, {"member": "Ni3Al: Al on the Ni site"}, {"member": "Ni3Al: Ni on the Al site"}, {"member": "NiSi2: Ni on the Si site", "note": "By our own energies silicon separates from this compound before it reaches its exact composition. Even beside silicon, Ni would occupy more than 2% of the Si sites at 400 °C in r²SCAN and RPBE, though not in PBEsol, so the real crystal may never be dilute in its defects.", "r²SCAN": 14.3, "PBEsol": 12.0, "RPBE": 11.2, "LAK": 15.5}, {"member": "NiSi2: Si on the Ni site", "note": "By our own energies silicon separates from this compound before it reaches its exact composition. Even beside silicon, Ni would occupy more than 2% of the Si sites at 400 °C in r²SCAN and RPBE, though not in PBEsol, so the real crystal may never be dilute in its defects.", "r²SCAN": 16.1, "PBEsol": 15.0, "RPBE": 14.4, "LAK": 16.8}, {"member": "Pd2Si: Pd begun on the Si site 1b, with a host atom displaced", "note": "In r²SCAN this crystal distorts easily beside a defect, by an amount that depends on the cell's shape. The small cell's value is 17% lower, so the large one's may not have converged. A host atom has moved 1.17 Å from its site, so the name says only how the defect began, and the method is less reliable for it. Even the large cell's outer half moves by 0.06 Å (rms), where under 0.01 is usual, so the defect's resistivity and energy may depend on the cell.", "r²SCAN": 88.1, "PBEsol": 92.8, "RPBE": 84.3, "LAK": 80.3}, {"member": "Pd2Si: Pd on the Si site 2c", "note": "In r²SCAN this crystal distorts easily beside a defect, by an amount that depends on the cell's shape. The small cell's value is 17% higher, so the large one's may not have converged. A host atom has moved 0.99 Å from its site, so the name says only how the defect began, and the method is less reliable for it. Even the large cell's outer half moves by 0.07 Å (rms), where under 0.01 is usual, so the defect's resistivity and energy may depend on the cell.", "r²SCAN": 54.6, "PBEsol": 58.1, "RPBE": 51.4, "LAK": 48.4}, {"member": "Pd2Si: Si on the Pd site 3f", "note": "In r²SCAN this crystal distorts easily beside a defect, by an amount that depends on the cell's shape. Even the large cell's outer half moves by 0.04 Å (rms), where under 0.01 is usual, so the defect's resistivity and energy may depend on the cell. In r²SCAN, PBEsol, RPBE and LAK the program warns that the defect's disturbance fills the supercell.", "r²SCAN": 26.9, "PBEsol": 28.7, "RPBE": 25.2, "LAK": 23.8}, {"member": "Pd2Si: Si on the Pd site 3g", "note": "In r²SCAN this crystal distorts easily beside a defect, by an amount that depends on the cell's shape. Even the large cell's outer half moves by 0.04 Å (rms), where under 0.01 is usual, so the defect's resistivity and energy may depend on the cell. In r²SCAN, PBEsol, RPBE and LAK the program warns that the defect's disturbance fills the supercell.", "r²SCAN": 31.0, "PBEsol": 33.0, "RPBE": 31.2, "LAK": 28.9}, {"member": "RhAl: Al on the Rh site", "r²SCAN": 16.4, "PBEsol": 17.7, "RPBE": 20.2, "LAK": 16.6}, {"member": "RhAl: Rh on the Al site", "note": "The small cell's value is 15% higher, so the large one's may not have converged.", "r²SCAN": 19.8, "PBEsol": 19.4, "RPBE": 19.0, "LAK": 20.4}, {"member": "Ru2Al3: Al on the Ru site", "r²SCAN": 44.4, "PBEsol": 43.6, "RPBE": 44.7, "LAK": 45.6}, {"member": "Ru2Al3: Ru on the Al site 2a", "r²SCAN": 54.1, "PBEsol": 64.0, "RPBE": 61.3}, {"member": "Ru2Al3: Ru on the Al site 4e", "note": "It has a moment only in r²SCAN, and r²SCAN tends to overstate metals' moments.", "r²SCAN": 65.5, "PBEsol": 78.7, "RPBE": 79.3}, {"member": "RuSi (CsCl type): Ru on the Si site", "r²SCAN": 26.0, "PBEsol": 25.4, "RPBE": 24.4, "LAK": 25.7}, {"member": "RuSi (CsCl type): Si on the Ru site", "note": "The small cell's value is 57% higher, so the large one's may not have converged.", "r²SCAN": 6.18, "PBEsol": 6.14, "RPBE": 6.85, "LAK": 6.1}, {"member": "TaSi2: Si bound to a vacancy on the Ta site", "r²SCAN": 60.7, "PBEsol": 60.7, "RPBE": 62.4, "LAK": 60.8}, {"member": "TaSi2: Ta on the Si site", "r²SCAN": 53.3, "PBEsol": 55.2, "RPBE": 54.5, "LAK": 51.2}, {"member": "TiAl: Al on the Ti site"}, {"member": "TiAl: Ti on the Al site"}, {"member": "TiSi2 (C49): Si on the Ti site", "r²SCAN": 42.3, "PBEsol": 40.2, "RPBE": 40.8, "LAK": 41.9}, {"member": "TiSi2 (C49): Ti on the Si site 4c (number 1)", "r²SCAN": 38.6, "PBEsol": 39.1, "RPBE": 40.3, "LAK": 38.6}, {"member": "TiSi2 (C49): Ti on the Si site 4c (number 2)", "r²SCAN": 72.6, "PBEsol": 72.5, "RPBE": 73.3, "LAK": 72.6}, {"member": "ZrSi2: Si on the Zr site", "r²SCAN": 18.8, "PBEsol": 19.0, "RPBE": 18.7, "LAK": 18.7}, {"member": "ZrSi2: Zr bound to a vacancy on the Si site 4c (number 1)", "r²SCAN": 28.7, "PBEsol": 28.5, "RPBE": 27.3, "LAK": 28.4}, {"member": "ZrSi2: Zr on the Si site 4c (number 2)", "r²SCAN": 91.9, "PBEsol": 88.6, "RPBE": 89.9, "LAK": 95.4}, {"member": "Al2Ca: Al on the Ca site", "r²SCAN": 5.82, "PBEsol": 6.06, "RPBE": 5.96, "LAK": 5.72}, {"member": "Al2Ca: Ca on the Al site", "r²SCAN": 17.4, "PBEsol": 16.6, "RPBE": 15.6, "LAK": 17.7}, {"member": "Al2La: Al bound to a vacancy on the La site", "r²SCAN": 38.1, "PBEsol": 35.2, "RPBE": 38.1, "LAK": 41.4}, {"member": "Al2La: La on the Al site", "r²SCAN": 58.2, "PBEsol": 54.0, "RPBE": 53.4, "LAK": 57.9}, {"member": "Al2Lu: Al on the Lu site", "r²SCAN": 20.4, "PBEsol": 21.7, "RPBE": 20.1, "LAK": 19.8}, {"member": "Al2Lu: Lu on the Al site", "r²SCAN": 37.5, "PBEsol": 36.8, "RPBE": 35.1, "LAK": 36.4}, {"member": "Al2Sc: Al on the Sc site", "r²SCAN": 17.1, "PBEsol": 18.5, "RPBE": 18.2, "LAK": 16.9}, {"member": "Al2Sc: Sc on the Al site", "r²SCAN": 34.4, "PBEsol": 36.1, "RPBE": 34.5, "LAK": 33.7}, {"member": "Al2Ti: Al on the Ti site", "r²SCAN": 38.4, "PBEsol": 39.0, "RPBE": 40.1, "LAK": 37.7}, {"member": "Al2Ti: Ti on the Al site 2b", "note": "It has a moment only in r²SCAN, and r²SCAN tends to overstate metals' moments.", "r²SCAN": 23.4, "PBEsol": 32.7, "RPBE": 32.1}, {"member": "Al2Ti: Ti on the Al site 2d", "note": "It has a moment only in r²SCAN, and r²SCAN tends to overstate metals' moments.", "r²SCAN": 19.1, "PBEsol": 26.6, "RPBE": 26.5}, {"member": "Al2Ti: Ti on the Al site 4j", "r²SCAN": 49.3, "PBEsol": 51.5, "RPBE": 50.8, "LAK": 46.5}, {"member": "Al2Y: Al on the Y site", "r²SCAN": 29.7, "PBEsol": 32.4, "RPBE": 29.8, "LAK": 30.3}, {"member": "Al2Y: Y on the Al site", "r²SCAN": 52.0, "PBEsol": 48.8, "RPBE": 49.1, "LAK": 52.3}, {"member": "Al3Hf: Al on the Hf site", "r²SCAN": 27.0, "PBEsol": 27.2, "RPBE": 26.5, "LAK": 25.8}, {"member": "Al3Hf: Hf on the Al site 2b", "note": "Spin–orbit coupling, which these values lack, raises the small cell's by 15%.", "r²SCAN": 7.91, "PBEsol": 8.28, "RPBE": 7.82, "LAK": 7.43}, {"member": "Al3Hf: Hf on the Al site 4d", "r²SCAN": 31.0, "PBEsol": 34.0, "RPBE": 31.3, "LAK": 27.8}, {"member": "Al3Ir: Al on the Ir site", "note": "In our separate runs, at a narrower smearing, this cold crystal has imaginary harmonic phonons in PBEsol and RPBE, though not in r²SCAN.", "r²SCAN": 57.4, "PBEsol": 49.3, "RPBE": 51.4, "LAK": 57.2}, {"member": "Al3Ir: Ir on the Al site 2b", "note": "In our separate runs, at a narrower smearing, this cold crystal has imaginary harmonic phonons in PBEsol and RPBE, though not in r²SCAN. Its r²SCAN energy of formation is about 1.0 eV lower than in the small cell, and so may not have converged.", "r²SCAN": 115.0, "PBEsol": 92.9, "RPBE": 96.2, "LAK": 116.0}, {"member": "Al3Ir: Ir on the Al site 4f", "note": "In our separate runs, at a narrower smearing, this cold crystal has imaginary harmonic phonons in PBEsol and RPBE, though not in r²SCAN. Its r²SCAN energy of formation is about 0.5 eV lower than in the small cell, and so may not have converged.", "r²SCAN": 67.5, "PBEsol": 58.3, "RPBE": 58.6, "LAK": 66.1}, {"member": "Al3Li: Al on the Li site", "r²SCAN": 1.78, "PBEsol": 1.72, "RPBE": 1.71, "LAK": 1.82}, {"member": "Al3Li: Li on the Al site", "r²SCAN": 3.09, "PBEsol": 2.9, "RPBE": 2.94, "LAK": 3.17}, {"member": "Al3Lu: Al on the Lu site", "r²SCAN": 10.7, "PBEsol": 10.7, "RPBE": 11.0, "LAK": 10.4}, {"member": "Al3Lu: Lu on the Al site", "r²SCAN": 17.1, "PBEsol": 18.6, "RPBE": 16.8, "LAK": 15.8}, {"member": "Al3Ni: Al on the Ni site", "r²SCAN": 12.3, "PBEsol": 11.4, "RPBE": 11.4, "LAK": 13.0}, {"member": "Al3Ni: Ni on the Al site 4c", "r²SCAN": 21.8, "PBEsol": 19.7, "RPBE": 19.6, "LAK": 23.1}, {"member": "Al3Ni: Ni on the Al site 8d", "r²SCAN": 23.1, "PBEsol": 20.8, "RPBE": 20.5, "LAK": 24.4}, {"member": "Al3Y: Al on the Y site", "r²SCAN": 27.9, "PBEsol": 28.7, "RPBE": 28.5, "LAK": 27.3}, {"member": "Al3Y: Y on the Al site", "r²SCAN": 44.7, "PBEsol": 46.9, "RPBE": 44.9, "LAK": 43.1}, {"member": "Al3Zr (L12): Al on the Zr site", "r²SCAN": 13.4, "PBEsol": 13.0, "RPBE": 13.0, "LAK": 13.2}, {"member": "Al3Zr (L12): Zr on the Al site", "r²SCAN": 18.4, "PBEsol": 18.4, "RPBE": 18.3, "LAK": 18.2}, {"member": "Al4Ca: Al on the Ca site", "r²SCAN": 8.93, "PBEsol": 8.56, "RPBE": 8.81, "LAK": 9.35}, {"member": "Al4Ca: Ca bound to a vacancy on the Al site 4e", "note": "Even the large cell's outer half moves by 0.03 Å (rms), where under 0.01 is usual, so the defect's resistivity and energy may depend on the cell.", "r²SCAN": 44.8, "PBEsol": 38.2, "RPBE": 40.9, "LAK": 46.6}, {"member": "Al4Ca: Ca on the Al site 4d", "r²SCAN": 15.1, "PBEsol": 15.4, "RPBE": 14.4, "LAK": 16.0}, {"member": "Al5Mo: Al on the Mo site", "r²SCAN": 68.3, "PBEsol": 67.5, "RPBE": 68.7, "LAK": 68.4}, {"member": "Al5Mo: Mo on the Al site 12c", "r²SCAN": 51.4, "PBEsol": 52.9, "RPBE": 53.3, "LAK": 48.6}, {"member": "Al5Mo: Mo on the Al site 18e", "r²SCAN": 98.2, "PBEsol": 98.7, "RPBE": 100.0, "LAK": 97.3}, {"member": "AuAl2: Al on the Au site", "note": "Spin–orbit coupling, which these values lack, raises the small cell's by 31%.", "r²SCAN": 2.38, "PBEsol": 2.25, "RPBE": 2.26, "LAK": 2.54}, {"member": "AuAl2: Au on the Al site", "note": "Spin–orbit coupling, which these values lack, raises the small cell's by 41%.", "r²SCAN": 5.17, "PBEsol": 4.62, "RPBE": 4.5, "LAK": 5.31}, {"member": "AuAl: Al on the Au site 2e (number 1)", "r²SCAN": 7.73, "PBEsol": 7.25, "RPBE": 6.71, "LAK": 7.48}, {"member": "AuAl: Al on the Au site 2e (number 2)", "r²SCAN": 7.35, "PBEsol": 6.9, "RPBE": 6.33, "LAK": 7.13}, {"member": "AuAl: Au on the Al site 2e (number 1)", "r²SCAN": 8.87, "PBEsol": 7.9, "RPBE": 7.8, "LAK": 9.4}, {"member": "AuAl: Au on the Al site 2e (number 2)", "r²SCAN": 8.8, "PBEsol": 7.94, "RPBE": 7.71, "LAK": 9.12}, {"member": "CaSi2: Ca bound to a vacancy on the Si site 6c (number 1)", "note": "A host atom has moved 0.70 Å from its site, so the name says only how the defect began, and the method is less reliable for it.", "r²SCAN": 104.0, "PBEsol": 77.6, "RPBE": 99.0, "LAK": 128.0}, {"member": "CaSi2: Ca on the Si site 6c (number 2)", "note": "The small cell's value is 26% lower, so the large one's may not have converged. In r²SCAN, PBEsol, RPBE and LAK the program warns that the defect's disturbance fills the supercell.", "r²SCAN": 54.3, "PBEsol": 40.5, "RPBE": 51.5, "LAK": 73.6}, {"member": "CaSi2: Si bound to a vacancy on the Ca site", "note": "The small cell's value is 19% lower, so the large one's may not have converged.", "r²SCAN": 26.5, "PBEsol": 23.2, "RPBE": 22.6, "LAK": 30.0}, {"member": "CaSi: Ca on the Si site", "r²SCAN": 91.8, "PBEsol": 76.8, "RPBE": 74.5, "LAK": 106.0}, {"member": "CaSi: Si bound to a vacancy on the Ca site", "r²SCAN": 56.9, "PBEsol": 48.7, "RPBE": 48.9, "LAK": 67.2}, {"member": "Cr3Si: Cr on the Si site"}, {"member": "Cr3Si: Si on the Cr site"}, {"member": "Cu2Al3: Al on the Cu site", "r²SCAN": 3.8, "PBEsol": 4.56, "RPBE": 4.3, "LAK": 3.77}, {"member": "Cu2Al3: Cu on the Al site 1a", "r²SCAN": 4.61, "PBEsol": 3.93, "RPBE": 3.66, "LAK": 4.77}, {"member": "Cu2Al3: Cu on the Al site 2d", "r²SCAN": 4.44, "PBEsol": 3.96, "RPBE": 3.8, "LAK": 4.47}, {"member": "Cu3Al: Al on the Cu site 2b", "r²SCAN": 2.47, "PBEsol": 2.39, "RPBE": 2.23, "LAK": 2.46}, {"member": "Cu3Al: Al on the Cu site 4e", "r²SCAN": 2.52, "PBEsol": 2.46, "RPBE": 2.28, "LAK": 2.48}, {"member": "Cu3Al: Cu on the Al site", "r²SCAN": 2.77, "PBEsol": 2.66, "RPBE": 2.61, "LAK": 2.91}, {"member": "Hf2Si: Hf on the Si site", "r²SCAN": 83.3, "PBEsol": 80.7, "RPBE": 79.5, "LAK": 83.2}, {"member": "Hf2Si: Si on the Hf site", "r²SCAN": 28.6, "PBEsol": 25.4, "RPBE": 26.8, "LAK": 24.6}, {"member": "HfAl: Al on the Hf site", "r²SCAN": 29.7, "PBEsol": 31.7, "RPBE": 30.7, "LAK": 28.1}, {"member": "HfAl: Hf on the Al site", "r²SCAN": 32.7, "PBEsol": 34.5, "RPBE": 32.9, "LAK": 30.6}, {"member": "HfSi2: Hf bound to a vacancy on the Si site 4c (number 2)", "r²SCAN": 30.8, "PBEsol": 30.0, "RPBE": 29.6, "LAK": 31.7}, {"member": "HfSi2: Hf on the Si site 4c (number 1)", "r²SCAN": 90.0, "PBEsol": 85.8, "RPBE": 85.4, "LAK": 89.0}, {"member": "HfSi2: Si on the Hf site", "r²SCAN": 17.9, "PBEsol": 17.5, "RPBE": 17.6, "LAK": 18.2}, {"member": "LaSi2: La bound to a vacancy on the Si site", "r²SCAN": 31.9, "PBEsol": 30.1, "RPBE": 32.3, "LAK": 32.6}, {"member": "LaSi2: Si bound to a vacancy on the La site", "r²SCAN": 15.1, "PBEsol": 13.5, "RPBE": 14.2, "LAK": 16.0}, {"member": "LiAl: Al on the Li site", "r²SCAN": 16.1, "PBEsol": 10.9, "RPBE": 10.0, "LAK": 26.0}, {"member": "LiAl: Li on the Al site", "r²SCAN": 63.0, "PBEsol": 34.3, "RPBE": 35.5, "LAK": 110.0}, {"member": "LuSi: Lu on the Si site", "r²SCAN": 89.2, "PBEsol": 85.8, "RPBE": 86.3, "LAK": 84.5}, {"member": "LuSi: Si bound to a vacancy on the Lu site", "r²SCAN": 44.7, "PBEsol": 42.8, "RPBE": 41.8, "LAK": 44.1}, {"member": "Mo5Si3: Mo on the Si site 4a", "r²SCAN": 50.3, "PBEsol": 50.5, "RPBE": 51.2, "LAK": 50.8}, {"member": "Mo5Si3: Mo on the Si site 8h", "r²SCAN": 57.5, "PBEsol": 58.5, "RPBE": 59.1, "LAK": 58.6}, {"member": "Mo5Si3: Si on the Mo site 16k", "r²SCAN": 40.4, "PBEsol": 40.5, "RPBE": 41.2, "LAK": 39.7}, {"member": "Mo5Si3: Si on the Mo site 4b", "r²SCAN": 25.6, "PBEsol": 24.6, "RPBE": 25.5, "LAK": 26.5}, {"member": "Nb3Al: Al on the Nb site", "note": "In our separate runs, at a narrower smearing, this cold crystal has imaginary harmonic phonons in r²SCAN, PBEsol and RPBE, so it may not keep this structure. Those phonons hadn't converged with their meshes.", "r²SCAN": 21.4, "PBEsol": 20.9, "RPBE": 20.8, "LAK": 20.7}, {"member": "Nb3Al: Nb on the Al site", "note": "In our separate runs, at a narrower smearing, this cold crystal has imaginary harmonic phonons in r²SCAN, PBEsol and RPBE, so it may not keep this structure. Those phonons hadn't converged with their meshes.", "r²SCAN": 17.6, "PBEsol": 17.7, "RPBE": 17.2, "LAK": 15.9}, {"member": "Ni3Si: Ni on the Si site", "note": "Its final runs have a smearing of 0.03 eV, in place of our usual 0.1, unless this note says otherwise. In r²SCAN its runs keep a smearing of 0.1 eV, since with 0.03 a fifth or more of the host's atoms have a moment, so the value may depend on the smearing, even by half or more. It has a moment only in r²SCAN, and r²SCAN tends to overstate metals' moments.", "r²SCAN": 61.1, "PBEsol": 60.5, "RPBE": 63.4}, {"member": "Ni3Si: Si on the Ni site", "note": "Its final runs have a smearing of 0.03 eV, in place of our usual 0.1, unless this note says otherwise. The small cell's value is 25% higher, so the large one's may not have converged.", "r²SCAN": 51.4, "PBEsol": 58.9, "RPBE": 56.9, "LAK": 45.0}, {"member": "Ni5Al3: Al on the Ni site 2a", "r²SCAN": 22.3, "PBEsol": 22.1, "RPBE": 22.1, "LAK": 22.7}, {"member": "Ni5Al3: Al on the Ni site 4e", "r²SCAN": 19.8, "PBEsol": 19.3, "RPBE": 19.2, "LAK": 20.3}, {"member": "Ni5Al3: Al on the Ni site 4h", "r²SCAN": 24.5, "PBEsol": 23.4, "RPBE": 23.2, "LAK": 25.8}, {"member": "Ni5Al3: Ni on the Al site 2b", "r²SCAN": 11.4, "PBEsol": 11.2, "RPBE": 11.6, "LAK": 11.8}, {"member": "Ni5Al3: Ni on the Al site 4j", "r²SCAN": 10.4, "PBEsol": 9.9, "RPBE": 10.1, "LAK": 10.9}, {"member": "Os2Al3: Al on the Os site", "note": "Spin–orbit coupling, which these values lack, raises the small cell's by 25%.", "r²SCAN": 54.2, "PBEsol": 51.5, "RPBE": 53.7, "LAK": 56.2}, {"member": "Os2Al3: Os on the Al site 2a", "r²SCAN": 57.5, "PBEsol": 61.2, "RPBE": 59.2}, {"member": "Os2Al3: Os on the Al site 4e", "note": "It has a moment only in r²SCAN, and r²SCAN tends to overstate metals' moments.", "r²SCAN": 58.0, "PBEsol": 62.1, "RPBE": 63.1}, {"member": "OsAl: Al on the Os site", "note": "Spin–orbit coupling, which these values lack, raises the small cell's by 21%.", "r²SCAN": 7.68, "PBEsol": 7.69, "RPBE": 7.81, "LAK": 7.9}, {"member": "OsAl: Os on the Al site", "r²SCAN": 5.78, "PBEsol": 6.42, "RPBE": 6.33}, {"member": "OsSi (CsCl type): Os on the Si site", "note": "Its final runs have a smearing of 0.03 eV, in place of our usual 0.1, unless this note says otherwise. Spin–orbit coupling, which these values lack, raises the small cell's by 91%.", "r²SCAN": 32.4, "PBEsol": 37.0, "RPBE": 34.0}, {"member": "OsSi (CsCl type): Si on the Os site", "note": "Its final runs have a smearing of 0.03 eV, in place of our usual 0.1, unless this note says otherwise. Spin–orbit coupling, which these values lack, raises the small cell's by 135%.", "r²SCAN": 10.8, "PBEsol": 10.0, "RPBE": 9.6, "LAK": 11.2}, {"member": "Pd2Al3: Al on the Pd site", "r²SCAN": 7.89, "PBEsol": 7.44, "RPBE": 7.31, "LAK": 8.1}, {"member": "Pd2Al3: Pd on the Al site 1a", "r²SCAN": 12.7, "PBEsol": 12.0, "RPBE": 11.6, "LAK": 13.1}, {"member": "Pd2Al3: Pd on the Al site 2d", "r²SCAN": 11.3, "PBEsol": 10.7, "RPBE": 10.3, "LAK": 11.5}, {"member": "PdAl: Al on the Pd site", "r²SCAN": 15.0, "PBEsol": 15.5, "RPBE": 13.3, "LAK": 13.5}, {"member": "PdAl: Pd on the Al site", "r²SCAN": 42.4, "PBEsol": 43.7, "RPBE": 38.2, "LAK": 39.6}, {"member": "PdSi: Pd on the Si site", "r²SCAN": 15.2, "PBEsol": 14.4, "RPBE": 15.3, "LAK": 16.4}, {"member": "PdSi: Si on the Pd site", "r²SCAN": 32.2, "PBEsol": 32.4, "RPBE": 33.8, "LAK": 32.6}, {"member": "Pt2Al3: Al on the Pt site", "r²SCAN": 9.25, "PBEsol": 8.87, "RPBE": 8.84, "LAK": 9.55}, {"member": "Pt2Al3: Pt on the Al site 1a", "note": "Spin–orbit coupling, which these values lack, raises the small cell's by 36%.", "r²SCAN": 24.4, "PBEsol": 23.4, "RPBE": 23.1, "LAK": 25.3}, {"member": "Pt2Al3: Pt on the Al site 2d", "note": "Spin–orbit coupling, which these values lack, raises the small cell's by 19%.", "r²SCAN": 24.1, "PBEsol": 22.8, "RPBE": 22.3, "LAK": 25.2}, {"member": "Pt2Si: Pt on the Si site", "note": "Spin–orbit coupling, which these values lack, raises the small cell's by 32%.", "r²SCAN": 22.1, "PBEsol": 22.5, "RPBE": 21.7, "LAK": 22.0}, {"member": "Pt2Si: Si on the Pt site", "note": "Spin–orbit coupling, which these values lack, raises the small cell's by 16%.", "r²SCAN": 18.6, "PBEsol": 18.9, "RPBE": 21.1, "LAK": 19.2}, {"member": "PtAl2: Al on the Pt site", "note": "Spin–orbit coupling, which these values lack, raises the small cell's by 17%.", "r²SCAN": 3.97, "PBEsol": 3.87, "RPBE": 3.93, "LAK": 4.14}, {"member": "PtAl2: Pt on the Al site", "note": "Spin–orbit coupling, which these values lack, raises the small cell's by 16%.", "r²SCAN": 7.64, "PBEsol": 7.32, "RPBE": 7.35, "LAK": 7.94}, {"member": "Re2Al: Al on the Re site", "r²SCAN": 35.2, "PBEsol": 35.2, "RPBE": 36.0, "LAK": 36.4}, {"member": "Re2Al: Re on the Al site", "r²SCAN": 22.2, "PBEsol": 21.0, "RPBE": 21.9, "LAK": 24.6}, {"member": "Rh2Si: Rh on the Si site", "r²SCAN": 57.2, "PBEsol": 55.0, "RPBE": 56.9, "LAK": 60.0}, {"member": "Rh2Si: Si on the Rh site 4c (number 1)", "r²SCAN": 57.2, "PBEsol": 54.4, "RPBE": 56.8, "LAK": 59.7}, {"member": "Rh2Si: Si on the Rh site 4c (number 2)", "r²SCAN": 63.0, "PBEsol": 60.8, "RPBE": 62.1, "LAK": 64.9}, {"member": "Ru2Si: Ru on the Si site", "r²SCAN": 43.1, "PBEsol": 42.2, "RPBE": 42.9, "LAK": 44.6}, {"member": "Ru2Si: Si on the Ru site 4c (number 1)", "r²SCAN": 52.2, "PBEsol": 50.5, "RPBE": 51.8, "LAK": 54.7}, {"member": "Ru2Si: Si on the Ru site 4c (number 2)", "r²SCAN": 58.1, "PBEsol": 57.1, "RPBE": 58.0, "LAK": 59.6}, {"member": "Sc2Al: Al on the Sc site 2a"}, {"member": "Sc2Al: Al on the Sc site 2d"}, {"member": "Sc2Al: Sc on the Al site"}, {"member": "ScAl: Al on the Sc site", "note": "The small cell's value is 231% higher, so the large one's may not have converged.", "r²SCAN": 8.81, "PBEsol": 7.58, "RPBE": 7.73, "LAK": 9.42}, {"member": "ScAl: Sc on the Al site", "note": "The small cell's value is 34% higher, so the large one's may not have converged. It has a moment only in r²SCAN, and r²SCAN tends to overstate metals' moments.", "r²SCAN": 16.6, "PBEsol": 20.5, "RPBE": 18.4}, {"member": "ScSi: Sc on the Si site", "r²SCAN": 80.0, "PBEsol": 76.7, "RPBE": 79.5, "LAK": 74.4}, {"member": "ScSi: Si bound to a vacancy on the Sc site", "r²SCAN": 40.7, "PBEsol": 37.0, "RPBE": 40.5, "LAK": 40.3}, {"member": "Ta2Si: Si on the Ta site", "note": "Spin–orbit coupling, which these values lack, raises the small cell's by 58%.", "r²SCAN": 32.9, "PBEsol": 34.8, "RPBE": 34.4, "LAK": 29.3}, {"member": "Ta2Si: Ta on the Si site", "note": "Spin–orbit coupling, which these values lack, raises the small cell's by 28%.", "r²SCAN": 59.1, "PBEsol": 69.3, "RPBE": 60.5, "LAK": 49.7}, {"member": "V3Si: Si on the V site"}, {"member": "V3Si: V on the Si site"}, {"member": "W5Si3: Si on the W site 16k", "note": "Spin–orbit coupling, which these values lack, raises the small cell's by 28%.", "r²SCAN": 43.5, "PBEsol": 43.7, "RPBE": 44.4, "LAK": 45.2}, {"member": "W5Si3: Si on the W site 4b", "note": "Spin–orbit coupling, which these values lack, raises the small cell's by 32%.", "r²SCAN": 31.6, "PBEsol": 30.1, "RPBE": 31.7, "LAK": 31.5}, {"member": "W5Si3: W on the Si site 4a", "note": "Spin–orbit coupling, which these values lack, raises the small cell's by 27%.", "r²SCAN": 42.7, "PBEsol": 42.8, "RPBE": 43.2, "LAK": 41.0}, {"member": "W5Si3: W on the Si site 8h", "note": "Spin–orbit coupling, which these values lack, raises the small cell's by 24%.", "r²SCAN": 55.2, "PBEsol": 55.1, "RPBE": 56.6, "LAK": 53.9}, {"member": "YAl: Al on the Y site"}, {"member": "YAl: Y on the Al site"}, {"member": "YSi: Si bound to a vacancy on the Y site", "r²SCAN": 48.8, "PBEsol": 46.8, "RPBE": 47.1, "LAK": 48.8}, {"member": "YSi: Y on the Si site", "r²SCAN": 113.0, "PBEsol": 104.0, "RPBE": 110.0, "LAK": 111.0}, {"member": "Zr2Si: Si on the Zr site", "r²SCAN": 30.4, "PBEsol": 28.5, "RPBE": 30.5, "LAK": 31.5}, {"member": "Zr2Si: Zr on the Si site", "r²SCAN": 78.9, "PBEsol": 75.2, "RPBE": 70.3, "LAK": 81.0}, {"member": "Zr3Al: Al on the Zr site", "r²SCAN": 32.2, "PBEsol": 31.5, "RPBE": 32.4, "LAK": 32.9}, {"member": "Zr3Al: Zr on the Al site", "r²SCAN": 12.9, "PBEsol": 13.6, "RPBE": 12.8, "LAK": 13.7}, {"member": "Zr4Al3: Al on the Zr site 2d", "r²SCAN": 19.5, "PBEsol": 21.3, "RPBE": 20.3, "LAK": 19.3}, {"member": "Zr4Al3: Al on the Zr site 2e", "r²SCAN": 20.0, "PBEsol": 20.7, "RPBE": 20.5, "LAK": 20.5}, {"member": "Zr4Al3: Zr on the Al site", "r²SCAN": 53.4, "PBEsol": 48.7, "RPBE": 54.9, "LAK": 57.5}, {"member": "ZrAl: Al on the Zr site", "r²SCAN": 37.0, "PBEsol": 39.4, "RPBE": 38.0, "LAK": 35.4}, {"member": "ZrAl: Zr on the Al site", "r²SCAN": 39.2, "PBEsol": 40.5, "RPBE": 40.0, "LAK": 38.9}, {"member": "ZrSi: Si bound to a vacancy on the Zr site", "r²SCAN": 35.9, "PBEsol": 34.6, "RPBE": 32.7, "LAK": 35.0}, {"member": "ZrSi: Zr on the Si site", "r²SCAN": 77.8, "PBEsol": 76.8, "RPBE": 77.7, "LAK": 77.3}]}]}